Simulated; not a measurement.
{"property": "capture of carriers at a defect's level", "host": "wurtzite AlN", "formula": "AlN", "space_group": "P6_3mc", "defect": "Si on a site of N", "symbol": "Si_N", "level": "(+5/+4)", "series": ["Capture at the levels of Si_N in wurtzite AlN", "Capture at the (+5/+4) level of Si_N in wurtzite AlN, alone and with a neighbouring defect", "Capture at the (+5/+4) level of defects on a site of N in wurtzite AlN", "Capture at the (+5/+4) level of Si on an anion's site, in several hosts"], "method": "Every value is calculated by DFT, and not measured, in our plane-wave PAW DFT code. Each is under its method's name: the screened hybrid HSE06; DD-r²SCAN, which is r²SCAN with a share of 1/ε∞ = 0.236 of unscreened exact exchange; the middle-range hybrid HISS; or plain r²SCAN, whose gap is too narrow. The cell has 160 sites, on r²SCAN's lattice, with one mean-value k-point and smooth cutoffs centred on 480 eV (HSE06 and HISS) and 510 eV (DD-r²SCAN and r²SCAN). Each charge's start came from a search of many sites, shapes and spins in r²SCAN and HSE06. HSE06 relaxed those starts. To find two states that a downhill path joins, one charge's structure is then given the other charge and relaxed. Each method relaxed both states at those spins, and followed each along the line through the minima, with closed shells kept unpolarised. Lower electronic states were searched for at both minima's structures, and not at the other points. The points take a looser SCF tolerance than the default, which moved a test's energy by under 0.2 meV. Where the carrier leaves its orbital on the defect, the difference of the two curves is extended as a straight line. Levels have Kumagai and Oba's correction (Phys. Rev. B 89, 195205), and count from that method's own band edges. The ions beyond the cell are added, as a second vibration that a point charge displaces, to the relaxation energies, Huang–Rhys factors, light, barriers and cross-sections. Cross-sections follow Alkauskas, Yan and Van de Walle (Phys. Rev. B 90, 075202), on each method's anharmonic curves. All take HSE06's electron–phonon coupling with the bands within 26 meV of the edge, uncorrected for the cell's charge, and a point charge's Sommerfeld factor at HSE06's harmonic mean mass. That analysis is by our own code. There is no spin–orbit coupling, dispersion term, vibrational entropy or narrowing of the gap by vibrations.", "lab_check": {"result": "This kind missed most of the marks that were set before it was compared with measurements. Only its levels passed. The figures are HSE06's, mostly for Si, Ge and GaN, and no gate oxide or silicon nitride was checked.", "levels": "Passed in HSE06 and DD-r²SCAN, and missed in the other two. 55 of 57 were found, and missed by 0.13 eV on average (10% of the gap), and by up to 0.67. DD-r²SCAN's missed by 0.13, HISS's by 0.18 and r²SCAN's by 0.28. Differences within a host missed by 0.14 eV, which is 90% of their mean size, though those over 0.2 eV had the right sign in 93% of pairs. The only three in oxides (Ga₂O₃ and ZnO) were all about 0.4 eV too shallow (34 to 71% of their depth). HSE06's gaps of GaN and AlN are 8% too narrow, and the other hybrids' 5 to 16% too wide. Oxides' gaps may be further off.", "relaxation_energies": "Missed. 20 were too large by 0.17 eV on average (53% of the measured mean), as an offset and not a factor, and the other hybrids' were larger still. In GaN about 0.07 eV of that comes from how the measured ones are defined. Changes within a host were good to 28%, and those over 0.1 eV had the right sign in 96% of pairs. Ten phonon energies were 37% too low, largely as they leave out the ions beyond the cell.", "light": "Missed. All 16 energies were too low, by 0.45 eV on average (17%; DD-r²SCAN's missed by 12% and HISS's by 11%) and by up to 1.3 in ZnO, though changes over 0.2 eV within a host all had the right sign. Ten widths in GaN were within 11% on average, but their order was unreliable.", "cross_sections": "Missed badly. 30 of 44 got a value. The 16 that release under three times their relaxation energy were off by a median factor of 10, and by up to 10⁵. The other 14 were off by a median factor of about 6,000, and by up to 10¹⁰ or more, nearly all too low, as were all 7 at attractive centres.", "barriers": "Missed. The cross-sections' own had a value for only 11, which missed by 0.02 eV on average, or as much as their size. Of the 16 classical barriers on the curves, 8 were under 0.1 eV, and the rest were 0.12 to 2.3 eV. So a high barrier or a small cross-section here doesn't show that the real capture is slow."}, "known_error": "A random sample, of 69 levels of 25 defects, was repeated in HSE06 in a cell about twice as large, at one k-point. In gaps over 2 eV the levels moved by 0.3% of the gap on average, the relaxation energies by 1.5% of their mean and the barriers by 5% of theirs. In narrower gaps those were 1.3%, 7% and 27%, the last mostly in a few cases. Cross-sections typically moved under twofold, but at worst by over 10⁵ (in Ge). By the later, fuller set of those repeats, about one in nine distances between the minima, and one in seven Huang–Rhys factors, moved by 10% or more. Searching 26 crossings in all coordinates changed their barriers by about 20% of their mean, and lowered 5 by over 0.1 eV. In a small cell, VASP's HSE06 repeated 172 sums of the two relaxation energies to 0.3% of their mean in the wider gaps, and to 0.5% in the narrower. In one more it ended in another electronic state, and was 55% higher. A barrier that rests on an extended curve is rough. Searching 47 defects again, with three times the random moves, found a state that was over 0.1 eV lower at 5 of their 154 stable charges (3%), all in oxides.", "definitions": "Q is the mass-weighted distance along the straight line from the higher charge's minimum (x = 0) to the lower's (x = 1). A charge's relaxation energy is its energy at the other's structure above its own minimum. Its phonon energy is from the cell's curvature along Q about that minimum, and its Huang–Rhys factor counts the phonons in its relaxation. A barrier on the curves is the least classical energy at which the two states meet, with the carrier at its band's edge. Tunnelling or a crossing off the line can make a real activation energy far lower, and a repulsive centre's field adds to it. Marcus's is (released − λ)²/4λ, for the mean relaxation energy λ, where the two are within twofold. A capture is inverted if it releases more than the final charge's relaxation energy. Light's energies are vertical ones, between the level and that band's edge. They're given where they lie in the gap and both charges keep the carrier on the defect, and don't show that it glows. A width is at half height, for a Gaussian. It takes one vibration along the line for all those in the cell, and so is narrower than they would give wherever soft and stiff ones both take part. A cross-section is for direct capture by many phonons alone, into one final structure, and is the coefficient over √(3kT/m), with the density-of-states mass. It leaves out capture through excited or hydrogen-like states, other vibrations, Auger capture and light, so a real one can be far larger. The carrier is taken to be in its band, though many oxides trap holes by themselves. A host's atom between the sites, with an empty site beside it, has sometimes just swung aside by about 1 Å, with its bonds whole. A small v is a vacancy.", "notes_with_values_in_HSE06_unless_they_name_another_method": ["Some of these results are doubtful; see the notes after them."], "band_gap_eV": {"HSE06": 5.59, "DD-r²SCAN": 6.65, "HISS": 6.62, "r²SCAN": 4.91}, "level_above_valence_band_eV": {"HSE06": 2.06, "DD-r²SCAN": 2.47, "HISS": 2.52, "r²SCAN": 1.35}, "distance_between_the_minima_u½Å": {"HSE06": 7.1, "DD-r²SCAN": 7.21, "HISS": 7.23, "r²SCAN": 7.15}, "longest_move_of_an_atom_Å": {"HSE06": 0.93, "DD-r²SCAN": 0.95, "HISS": 0.95, "r²SCAN": 0.94}, "part_of_each_relaxation_energy_from_ions_beyond_the_cell_eV": 0.2, "states": [{"charge": 5, "net_spin_μB": 0, "structure_in_HSE06": "One Al lies between the sites, with 5 N at 1.80 to 2.07 Å, 4 Al at 2.41 to 2.50 Å and 1 Si at 2.49 Å. One Si lies 0.96 Å from a 4-fold site of Al, with 3 N at 1.79 to 1.85 Å and 3 Al at 2.49 to 2.64 Å. A 4-fold site of N is empty, 3.53 Å from the Al and 1.51 Å from the Si. Those two atoms are 2.49 Å apart. Of the host's other atoms, these have drawn together: Al–N from 3.08 to 2.11 Å and Al–N from 3.08 to 2.22 Å. Of the host's other atoms, these have drawn apart: Al–N from 1.90 to 2.95 Å.", "relaxation_energy_eV": {"HSE06": 2.16, "DD-r²SCAN": 2.21, "HISS": 2.31, "r²SCAN": 2.0}, "phonon_energy_meV": {"HSE06": 44, "DD-r²SCAN": 45, "HISS": 45, "r²SCAN": 43}, "Huang_Rhys_factor": {"HSE06": 46.0, "DD-r²SCAN": 47.0, "HISS": 48.0, "r²SCAN": 43.0}}, {"charge": 4, "net_spin_μB": 1, "structure_in_HSE06": "One Si lies between the sites, with 2 N at 1.78 to 1.92 Å and 4 Al at 2.29 to 2.56 Å. A 4-fold site of N is empty, 1.20 Å from the Si. Of the host's other atoms, these have drawn together: Al–Al from 3.07 to 2.53 Å, Al–Al from 3.07 to 2.55 Å, Al–N from 3.08 to 1.99 Å and Al–N from 3.08 to 2.21 Å. Of the host's other atoms, these have drawn apart: Al–N from 1.90 to 2.93 Å.", "relaxation_energy_eV": {"HSE06": 1.38, "DD-r²SCAN": 1.54, "HISS": 1.6, "r²SCAN": 1.45}, "phonon_energy_meV": {"HSE06": 25, "DD-r²SCAN": 26, "HISS": 27, "r²SCAN": 25}, "Huang_Rhys_factor": {"HSE06": 49.0, "DD-r²SCAN": 53.0, "HISS": 54.0, "r²SCAN": 52.0}}], "electron_capture": {"reaction": "Si_N(+5) + e⁻ → Si_N(+4)", "centre": "attractive", "energy_released_eV": {"HSE06": 3.54, "DD-r²SCAN": 4.18, "HISS": 4.1, "r²SCAN": 3.55}, "barrier_on_the_curves_eV": {"HSE06": "not found, as the level stops moving", "DD-r²SCAN": "not found, as too few points count", "HISS": "not found, as too few points count", "r²SCAN": "not found, as too few points count"}, "Marcus's_barrier_eV": {"HSE06": 0.44, "DD-r²SCAN": 0.71, "HISS": 0.59, "r²SCAN": 0.49}, "emitted_light_eV": {"HSE06": 2.16, "DD-r²SCAN": 2.64, "HISS": 2.5, "r²SCAN": 2.11}, "absorbed_light_that_frees_the_carrier_eV": {"DD-r²SCAN": 6.39, "HISS": 6.4}, "no_cross_section": "The curves give none."}, "hole_capture": {"reaction": "Si_N(+4) + h⁺ → Si_N(+5)", "centre": "repulsive", "energy_released_eV": {"HSE06": 2.06, "DD-r²SCAN": 2.47, "HISS": 2.52, "r²SCAN": 1.35}, "barrier_on_the_curves_eV": {"HSE06": 0.01, "DD-r²SCAN": 0.04, "HISS": 0.03}, "Marcus's_barrier_eV": {"HSE06": 0.01, "DD-r²SCAN": 0.05, "HISS": 0.04, "r²SCAN": 0.02}, "emitted_light_eV": {"DD-r²SCAN": 0.26, "HISS": 0.22}, "absorbed_light_that_frees_the_carrier_eV": {"HSE06": 3.44, "DD-r²SCAN": 4.01, "HISS": 4.12, "r²SCAN": 2.8}, "no_cross_section": "No usable electron–phonon coupling was obtained."}, "agreement_between_methods": {"the_level_lies": {"in the gap's lower half": "HSE06, DD-r²SCAN, HISS and r²SCAN"}, "the_electron's_capture_is": {"inverted": "HSE06, DD-r²SCAN, HISS and r²SCAN"}, "the_hole's_capture_is": {"not inverted": "HSE06 and r²SCAN", "inverted": "DD-r²SCAN and HISS"}, "range_of_λ_among_the_hybrids_as_percent_of_its_mean": 10}, "atoms_in_HSE06": {"orbital_that_takes_the_carrier": "By Löwdin's projections at x = 0.5 and one k-point, which can make like atoms differ, it has 47% on Si1 (mostly p), 10% on N3 (mostly p) and 7% on Al3 (mostly p), and 2% on the half of the atoms that is furthest from the defect.", "bonds_and_near_distances_that_change_most_Å_from_+5_to_+4": ["N3–Si1 1.851 → 2.956", "N6–Al1 2.058 → 3.049", "N5–Al1 2.046 → 2.844", "Al3–Si1 3.087 → 2.560", "Al6–Si1 2.634 → 3.046", "Al5–Al1 2.416 → 2.813"], "columns": "atom | place at x = 0, in Å from the defect's middle | move to x = 1, in Å | moments at x = 0 and 1, in μB | Bader charges likewise", "nearest_atoms": ["Si1 | -0.07 -0.04 -0.70 | -0.21 -0.72 -0.24 | 0.00 0.39 | 1.65 0.73", "Al1 | 1.42 0.82 1.09 | -0.78 -0.21 -0.46 | 0.00 0.11 | 2.49 2.41", "N1 | 0.13 0.08 -2.48 | -0.05 -0.06 -0.03 | 0.00 0.03 | -2.48 -2.47", "N2 | 0.26 0.15 2.29 | -0.01 0.03 0.02 | 0.00 0.02 | -2.46 -2.48", "N3 | 0.24 1.75 -0.34 | 0.03 0.33 -0.01 | 0.00 0.06 | -2.48 -2.46", "N4 | 1.64 -0.66 -0.34 | -0.09 -0.11 -0.05 | 0.00 0.04 | -2.48 -2.47", "Al2 | -2.97 0.19 0.25 | -0.07 0.06 0.03 | 0.00 0.02 | 2.39 2.40", "Al3 | -1.33 -2.69 0.26 | 0.01 -0.09 -0.02 | 0.00 0.05 | 2.39 2.42", "N5 | 1.69 2.65 1.98 | 0.06 0.14 0.12 | 0.00 0.00 | -2.51 -2.47", "N6 | 3.15 0.14 1.98 | 0.13 -0.03 0.10 | 0.00 0.00 | -2.51 -2.47", "Al4 | 1.81 2.96 0.04 | 0.03 -0.01 0.16 | 0.00 0.01 | 2.48 2.48", "Al5 | 3.47 0.08 0.05 | -0.09 0.07 0.16 | 0.00 0.01 | 2.48 2.47", "Al6 | 0.21 1.98 -2.37 | -0.01 -0.02 0.14 | 0.00 0.01 | 2.49 2.49", "N7 | 0.21 -3.44 -0.41 | 0.03 -0.08 0.00 | 0.00 0.07 | -2.47 -2.45"]}, "curves_in_HSE06": {"columns": "x | Q in u½Å | the cell's energy in eV above its own minimum, of Si_N(+5) | of Si_N(+4). Brackets mark a point that the curve leaves out, as one charge's electrons are changing their state there or before it, and a dash one that wasn't obtained.", "points": ["-0.35 | -2.48 | 2.667 | (4.063)", "-0.28 | -1.98 | 1.455 | (2.820)", "-0.20 | -1.43 | 0.634 | (1.962)", "-0.14 | -1.00 | 0.274 | (1.569)", "0.00 | 0.00 | 0.000 | (1.178)", "0.12 | 0.89 | 0.125 | 1.002", "0.25 | 1.77 | 0.395 | 0.870", "0.38 | 2.66 | 0.706 | 0.719", "0.50 | 3.55 | 1.006 | 0.542", "0.62 | 4.44 | 1.275 | 0.354", "0.75 | 5.32 | 1.512 | 0.181", "0.88 | 6.21 | 1.733 | 0.051", "1.00 | 7.10 | 1.965 | 0.000", "1.21 | 8.61 | 2.496 | 0.199", "1.36 | 9.67 | 3.059 | 0.629", "1.52 | 10.80 | 3.923 | 1.417", "1.69 | 11.98 | 5.138 | 2.603"]}, "host_crystal": {"primitive_cell_Å": ["3.1071 0.0000 0.0000", "-1.5536 2.6908 0.0000", "0.0000 0.0000 4.9789"], "supercell_matrix": [[-4, 0, 0], [1, -2, 2], [2, 5, 0]], "nearest_image_Å": 12.4, "means_over_directions_in_r²SCAN": {"optical_permittivity": 4.24, "static_permittivity": 8.23, "mean_longitudinal_optical_phonon_meV": 113}, "masses_of_one_band_and_valley_in_HSE06": {"electron": {"density_of_states": 0.3, "harmonic_mean": 0.3}, "hole": {"density_of_states": 1.6, "harmonic_mean": 0.64}}}, "notes_on_the_results": {"notes_with_values_in_HSE06_unless_they_name_another_method": ["The search for starts, in HSE06 or r²SCAN, met a state a little under its own lowest Si_N(+5), at this charge or another, in which the host had rearranged further or another defect had formed. That state wasn't taken as a start.", "This Si_N(+4) lies 0.04 eV above the lowest that was found at that charge. The level between the two charges' lowest states is at 2.02 eV from the valence band's edge.", "In Si_N(+4), Si has left its site.", "Si_N(+4) is never the lowest charge (a negative U), by at least 0.50 eV: +5 and +2 are equal at 1.52 eV from the valence band's edge.", "In HSE06, DD-r²SCAN, HISS and r²SCAN the charge correction of Si_N(+5) is large or fits poorly, so the level is less sure.", "In HSE06, DD-r²SCAN, HISS and r²SCAN the charge correction of Si_N(+4) is large or fits poorly, so the level is less sure.", "In HSE06 the level stops moving along the line before it reaches the conduction band. An excited state, which an extended curve may follow, or other motions could still take it there, so this doesn't show that electrons are captured slowly.", "In HSE06, DD-r²SCAN, HISS and r²SCAN the carrier changes its orbital on the defect between the minima. The curves keep to one orbital, so barriers beyond that change are less sure.", "In HSE06, DD-r²SCAN, HISS and r²SCAN an atom moves by over 0.6 Å, so one straight vibration describes the change only roughly."]}, "run_times": ["HSE06 relaxation and search for lower electronic states in our DFT code, 3 runs (160 atoms): 17 to 43 s each on one H100.", "HSE06 in our DFT code: both charges' relaxations, the points of both curves, and the searches for lower electronic states (160 atoms): 139 s on one H100.", "HSE06 relaxation of the perfect supercell, and band edges in the primitive cell, in our DFT code (160 atoms): 16 s on one H200.", "HSE06 electron–phonon couplings with the band edges in our DFT code (160 atoms): 79 s on one H100.", "DD-r²SCAN in our DFT code: both charges' relaxations, the points of both curves, and the searches for lower electronic states (160 atoms): 185 s on one H100.", "DD-r²SCAN relaxation of the perfect supercell, and band edges in the primitive cell, in our DFT code (160 atoms): 17 s on one H200.", "HISS in our DFT code: both charges' relaxations, the points of both curves, and the searches for lower electronic states (160 atoms): 191 s on one H100.", "HISS relaxation of the perfect supercell, and band edges in the primitive cell, in our DFT code (160 atoms): 34 s on one H200.", "r²SCAN in our DFT code: both charges' relaxations, the points of both curves, and the searches for lower electronic states (160 atoms): 405 s on 32 vCPUs (AMD EPYC).", "r²SCAN relaxation of the perfect supercell, and band edges in the primitive cell, in our DFT code (160 atoms): 12 s on one H200."]}